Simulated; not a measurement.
{"material": "amorphous In₇₅Si₂₅ oxide", "nominal_atomic_percent": {"In": 28.57, "O": 61.9, "Si": 9.52}, "how_its_cells_were_made": "The learned potential PET-MAD-S 1.6 cooled 6 melts of about 98 atoms (starting temperature 3500 to 4200 K) at 78 to 93 K/ps, with its pressure corrected to DFT's, to 45% of their starting temperature, and then to 300 K in a few ps. VASP, in r²SCAN+rVV10 without spin, then relaxed each glass's atoms and volume at 0 K. Springs kept the hot anions from pairing. So fast a quench leaves more disorder than a real glass has, and the composition may really crystallise or unmix.", "cell": "Number 2 of 6. One cell's values scatter about the glass's.", "atoms_in_the_cell": {"In": 28, "O": 62, "Si": 10}, "structure": {"method": "A learned potential's quench, last relaxed in r²SCAN+rVV10 by our DFT code.", "cubic_cell_side_angstrom": 10.934, "positions_angstrom": {"In": [[2.9, 6.0, 9.79], [3.71, 8.56, 4.25], [5.15, 8.0, 7.84], [1.95, 8.86, 7.8], [7.14, 9.54, 2.76], [9.62, 3.35, 9.62], [9.85, 1.12, 1.87], [3.13, 4.78, 6.69], [6.01, 4.54, 0.87], [6.23, 5.74, 5.53], [1.48, 1.07, 10.07], [6.56, 2.87, 3.53], [4.06, 0.83, 7.28], [9.13, 8.29, 5.98], [2.15, 9.96, 1.45], [8.2, 7.22, 0.64], [7.74, 5.66, 8.55], [1.0, 6.83, 4.88], [4.84, 10.21, 10.32], [7.02, 2.34, 7.08], [3.92, 2.18, 1.66], [0.8, 6.5, 1.64], [0.99, 10.54, 4.86], [10.92, 8.42, 10.33], [3.47, 5.42, 3.34], [10.04, 0.33, 7.79], [8.88, 5.29, 3.87], [0.71, 3.54, 4.04]], "O": [[7.94, 6.72, 5.02], [9.73, 3.74, 5.04], [4.62, 6.25, 0.4], [3.83, 4.47, 8.68], [2.25, 7.14, 3.23], [8.21, 10.51, 8.26], [10.79, 5.64, 3.35], [4.8, 1.64, 3.73], [0.4, 8.66, 1.73], [3.01, 1.9, 8.88], [10.9, 2.94, 2.15], [7.84, 3.54, 8.56], [8.5, 1.84, 3.72], [6.02, 6.1, 7.56], [8.8, 8.37, 2.41], [8.2, 7.88, 7.86], [0.49, 0.19, 0.75], [10.47, 6.5, 6.31], [10.11, 6.69, 0.36], [3.97, 8.83, 0.81], [6.3, 8.86, 9.33], [7.89, 0.12, 1.61], [9.79, 5.33, 8.59], [8.79, 8.85, 10.28], [10.28, 10.55, 3.26], [3.79, 2.89, 5.95], [3.89, 9.98, 8.38], [6.39, 0.59, 10.38], [10.83, 1.83, 8.87], [3.3, 7.25, 8.19], [1.81, 7.29, 10.88], [2.12, 2.52, 0.57], [0.33, 7.58, 8.44], [2.44, 2.4, 3.54], [10.54, 8.31, 4.31], [7.36, 5.59, 10.62], [4.66, 3.23, 10.74], [3.46, 0.4, 0.5], [4.7, 4.04, 2.49], [5.94, 0.46, 6.24], [6.37, 2.29, 1.48], [0.06, 1.58, 4.92], [2.44, 10.05, 3.44], [8.69, 2.02, 0.19], [0.21, 4.15, 10.74], [8.84, 1.57, 6.43], [7.32, 4.74, 2.66], [4.79, 7.22, 2.9], [2.9, 0.59, 5.55], [4.24, 5.97, 5.3], [1.94, 4.9, 4.96], [10.72, 9.86, 6.48], [6.75, 3.69, 5.46], [1.91, 4.73, 1.8], [5.33, 2.27, 8.25], [5.26, 8.78, 5.96], [2.15, 8.53, 5.75], [5.46, 9.99, 3.84], [7.7, 9.65, 5.02], [1.42, 5.26, 7.88], [0.95, 10.07, 9.2], [6.42, 8.19, 1.21]], "Si": [[7.28, 1.26, 0.58], [6.15, 10.04, 5.36], [1.02, 3.57, 1.05], [0.05, 6.1, 7.82], [3.49, 1.9, 4.68], [9.44, 2.12, 5.02], [7.9, 9.11, 8.94], [10.22, 8.99, 2.88], [4.89, 7.58, 1.31], [4.23, 2.97, 9.22]]}}, "density": {"method": "The volume that VASP's r²SCAN+rVV10 gave after the learned potential's quench.", "known_error": "It was 4% from the measured density (root mean square) in 45 oxide glasses and dense films.", "g_per_cm3": 5.7}, "thermal_conductivity": {"method": "Calculated by the harmonic theory of Allen and Feldman, in r²SCAN+rVV10 without spin, by our plane-wave PAW DFT code. That relaxed the cell's atoms again at its volume, to 0.003 eV/Å, and found its force constants by perturbation theory, at 500 eV and Γ. They were interpolated to 4×4×4 wavevectors, with the long-ranged forces of the Born charges. A mode's diffusivity sums its couplings to the others by the heat flux, and we gave that sum's delta function a Gaussian's standard deviation of 1.1 meV, which is four spacings of the lower half of the modes. The modes have Bose–Einstein statistics, and the structure is frozen at every temperature. Anharmonicity, the long free paths of sound waves, any electrons' heat and a film's interfaces are left out.", "known_error": "It usually reads low, and it failed its check on films. For about 55 bulk oxide glasses at room temperature, it gave a median 0.8 of the measured value, and 0.65 to 1.1 for eight in ten. About a quarter of those were measured as diffusivities, which we multiplied by our own heat capacities. For 19 oxide and nitride films the median was 0.8 too, but that range was 0.5 to 1.6, and it predicted the changes between one laboratory's films no better than assuming none. In–Zn and In–Ga–Zn oxides read 0.45 to 0.75, and no oxide of Hf or Zr could be checked. Other temperatures are nearly unchecked, and the cold values can be much lower still, as Si₃N₄'s was at 100 K.", "at_300_k_w_per_m_k": 0.644, "along_x_y_and_z_at_300_k_w_per_m_k": [0.687, 0.576, 0.668], "by_temperature_w_per_m_k": {"100 K": 0.386, "150 K": 0.493, "200 K": 0.562, "250 K": 0.61, "300 K": 0.644, "400 K": 0.687, "500 K": 0.712, "600 K": 0.727}}, "dielectric_response": {"method": "Perturbation theory in r²SCAN+rVV10 by our DFT code, on a shifted 2×2×2 mesh, with the ions' part from the harmonic modes at Γ. One soft mode can dominate that part in a cell.", "known_error": "These weren't themselves checked against measurements. In 356 oxide cells both constants were a median 2% above those of a method in VASP, whose static constant erred by about 25% against measured oxides. That one was 1.6 to 1.8 times too high for five of nine films with much La or Zr, and only 0.4 to 0.6 of the four highest measured constants, those of Nb₂O₅, SrTa₂O₆, LaLuO₃ and a bismuth borate.", "electronic_dielectric_constant": 3.74, "static_dielectric_constant": 13.1, "mean_born_charges_e": {"In": 3.25, "O": -1.98, "Si": 3.19}}, "run_times": ["r²SCAN+rVV10 relaxation, perturbation theory with a field and Allen–Feldman sums in our DFT code (100 atoms): 598 s on 16 vCPUs (AMD EPYC)."]}